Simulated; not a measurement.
{"formula": "Li4Ce3Ge4", "space_group": "Immm", "property": "a calculation that gave no result", "of": {"calculation": "the analysis of the shells"}, "method": {"name": "the analysis of the shells, for the crystal as relaxed in r²SCAN", "program": "dft"}, "notes": ["The remaining notes are on the crystal's structure and ground state.", "r²SCAN leaves the 4f electron of trivalent Ce at the Fermi level, which can make an insulator a metal. A partly filled 4f shell has several states in r²SCAN, and a calculation can end in one that is up to 0.1 eV per atom above the lowest.", "r²SCAN can give a metal moments that are too large, or that the real one lacks, and can choose the wrong order."], "caution": "The crystal's structure or ground state is in some doubt; see the notes after the results.", "structure": {"cell": {"a": 4.458, "b": 6.872, "c": 14.715}, "sites": [["Li", "8l", 0, 0.3102, 0.3291], ["Ce", "2a", 0, 0, 0], ["Ce", "4j", 0.5, 0, 0.3672], ["Ge", "4h", 0, 0.1831, 0.5], ["Ge", "4i", 0, 0, 0.213]], "relaxed_in": "r²SCAN", "starting_structure": "a measured one from the Crystallography Open Database"}, "ground_state": {"method": "r²SCAN", "program": "dft", "energy_above_hull_meV_per_atom": 0, "magnetic_order": "antiferromagnetic", "kind_of_order_is_decided_in_this_method": false}, "notes_on_the_results": {"notes": ["The DFT code has no result, since this run didn't finish.", "The remaining notes are on the crystal's structure and ground state.", "The magnetic order is undecided, since the lowest states are too close to rank with confidence.", "The magnetic order is in doubt, since the runs that ranked the orders may have filled the orbitals differently.", "In its magnetic order, a distortion shifts atoms by up to 0.02 Å, which is averaged out in the structure that is given."]}, "run_times": {"this_calculation": ["r²SCAN single point with density of states, with its SCF unconverged, 3 runs (22 atoms, 810-point k-mesh for the density of states, spin-polarised): from 7.8 min (150 k-points) to 2.0 h (448 k-points) on 16 vCPUs (AMD EPYC), summing to 3.2 h.", "r²SCAN single point with density of states (22 atoms, 150 k-points, 810-point k-mesh for the density of states, spin-polarised): 30 min on 32 vCPUs (AMD EPYC).", "r²SCAN single point with density of states, out of memory (22 atoms, 448 k-points, 810-point k-mesh for the density of states, spin-polarised): 5 s on 32 vCPUs (AMD EPYC).", "Together these used 68 vCPU-hours."]}}